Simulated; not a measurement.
{"formula": "CuCo4FeSe8", "space_group": "F-43m", "property": "band gap and magnetic moments under pressure", "method": {"name": "r²SCAN, from cells of slightly less and more volume with the shape and atoms relaxed, at 0 K", "program": "dft", "known_error": "In our tests of r²SCAN on nine mostly stiff crystals without moments, the gap's dE/d ln V was on average 1.0 eV from the measured one and its dE/dP 7 meV per GPa, though a soft crystal's error per GPa can be many times that, and those tests say nothing of a magnet's slopes."}, "notes": ["The remaining notes are on the crystal's structure and ground state.", "r²SCAN's large moments can open a gap in a chalcogenide or pnictide of Fe, Co or Ni that is really a metal, as FeSe is, though a real gap may also be over twice as wide.", "r²SCAN can choose the wrong magnetic order, or give one to a crystal that really has none."], "caution": "Some of these results are doubtful; see the notes after them.", "values": {"gap_slope_with_pressure_meV_per_GPa": -6.4, "gap_slope_with_log_volume_eV": 0.61, "least_direct_gap_slope_with_log_volume_eV": 1.35, "log_moment_slope_with_log_volume": 0.72, "hydrostatic_bulk_modulus_GPa": 95.1}, "structure": {"cell": {"a": 10.016}, "sites": [["Cu", "4a", 0, 0, 0], ["Co", "16e", 0.6268, 0.6268, 0.6268], ["Fe", "4c", 0.25, 0.25, 0.25], ["Se", "16e", 0.3865, 0.3865, 0.3865], ["Se", "16e", 0.862, 0.862, 0.862]], "relaxed_in": "r²SCAN", "starting_structure": "a calculated one, made by putting other elements into a structure from the Materials Project or the Crystallography Open Database and relaxing it with the learned potential PET-OMat"}, "ground_state": {"method": "r²SCAN", "program": "dft", "energy_above_hull_meV_per_atom": 10, "band_gap_eV": 0.41, "magnetic_order": "antiferromagnetic", "kind_of_order_is_decided_in_this_method": false}, "notes_on_the_results": {"notes": ["With 2% less and more volume (steps of 0.02 in ln V), and the shape and atoms relaxed, in the same magnetic order, the pressure changes by +1.99 and −1.82 GPa, which is a bulk modulus of 95.1 GPa.", "The r²SCAN gap changes by −11 meV when squeezed and by +13 meV when stretched, so dE/d ln V is 0.61 eV and dE/dP is −6.4 meV per GPa.", "The least direct gap changes by −28 meV when squeezed and by +26 meV when stretched, so its dE/d ln V is 1.35 eV and its dE/dP is −14.2 meV per GPa.", "The integral of the spin density's size, which is 0.32 μB per atom, changes by −1.45% when squeezed and by +1.43% when stretched, so d ln m/d ln V is 0.72.", "A slope of under 1 eV in the volume is within the method's error, so even its sign is unsure.", "The remaining notes are on the crystal's structure and ground state.", "The magnetic order is undecided, since the states that were compared may fill their orbitals differently."]}, "run_times": {"this_property": ["r²SCAN relaxation in a fixed cell, 5 runs (28 atoms, 108 k-points, spin-polarised): from 82 s (4 steps) to 3.0 min (3 steps) on 16 vCPUs, summing to 9.5 min.", "r²SCAN single point with band energies, 3 runs (28 atoms, 108 k-points, bands at 11 k-points, spin-polarised): 48 to 87 s each on 16 vCPUs (Intel Xeon), summing to 3.1 min.", "Together these used 3.4 vCPU-hours."]}}